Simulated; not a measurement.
{"material": "VIr₃ on AlAs(001)", "family": "metallic compounds on III–V and II–VI semiconductors", "design": {"semiconductor": "AlAs", "face": "(001)", "contact": "VIr3"}, "name": "VIr₃ on AlAs(001)", "semiconductor": "AlAs", "semiconductor_face": "(001)", "contact": "VIr3", "contact_structure": "relaxed from COD 1538096", "contact_space_group": "Pm-3m", "spin": "none, so any magnetic order is left out", "terminating_element": null, "segregated_element": null, "method": "Periodic cells of alternating semiconductor and contact, each with two interfaces and its own orientation of the contact, which takes the strain. The learned potential PET-MAD chose each cell's endings and arrangement. Our DFT code then relaxed all but the semiconductor's middle in r²SCAN (PAW, 480 eV). A barrier joins r²SCAN's Fermi level to the bulk's HSE06 band edges through the electrostatic potential in that middle, with spin–orbit coupling in the valence edge. It and the interface energy are means of the cell's two interfaces. The interface energy is against the bulk semiconductor and the strained contact, whose strain energy is the learned potential's, at the chemical potentials given, which are in the middle of any range that is left free, and against the pure element for any added atoms. That with no reservoir has each cell at the potentials that favour it least, of those that the two crystals allow. A relaxation has settled once its forces are under 0.12 eV/Å and the next step promises under 0.03 eV, or once they are under 0.35 eV/Å and two steps have gained under 0.03 eV.", "check_against_measurements": {"summary": "This method failed its comparison with measurements on such contacts. Against 47 published barriers of cleanly laid contacts on III–V crystals, nearly all pure metals and two on an antimony-covered face, it was 0.30 eV off (root mean square), and 0.19 eV too low on average. The difference between two contacts on one crystal was 0.22 eV off, which is worse than the 0.17 eV of predicting none, though the difference between two semiconductors under one metal did beat that. These compounds, the ordered alloys and interface energies are unchecked. So these values are this method's, and aren't known to be a real contact's.", "properties": {}}, "notes": ["arsenic's chemical potential is against its layers as r²SCAN relaxed them, which lie much further apart than in grey arsenic", "every interface is clean and at 0 K; the search lets the outer 3 to 4 Å of each crystal mix, which for a reactive metal can take up most or all of the contact, as that may be only 11 Å thick", "the search is short and can miss the lowest arrangement, and the barriers have no image lowering or band bending", "the k-mesh is shifted to leave out the zone's centre, so states at a band's very edge aren't sampled; a negative barrier means that the Fermi level lies in the band, and its size is rough", "VASP supplied the band edges' small steps from the k-mesh to the true extrema, and the spin–orbit shift"], "electron_barrier_eV": 0.67, "hole_barrier_eV": 1.32, "hse06_band_gap_eV": 1.99, "interface_energy_J_per_m2": 0.8, "interface_energy_with_no_reservoir_J_per_m2": 1.7, "values_are": "means over the cells", "cells_without_a_result": 0, "barrier_standard_error_eV": 0.1, "barrier_standard_error_is": "from the 0.14 eV by which such a contact's cells usually scatter", "chemical_potentials_against_the_elements_eV": {"Al": -0.63, "As": -0.63, "V": -1.07, "Ir": -0.36}, "cells": [{"contact_face": "(110)", "contact_strains_percent": [5.4, -0.7], "area_angstrom2": 64.4, "formula": "Al39As32Ir52V15", "electron_barrier_eV": 0.69, "hole_barrier_eV": 1.3, "interface_energy_J_per_m2": 1.15, "k_mesh": [6, 2, 1], "largest_force_eV_per_angstrom": 0.046, "relaxation_settled": true, "thickest_mixed_layer_angstrom": 0.4, "contact_atoms": 67, "contact_atoms_over_3.6_angstrom_from_the_semiconductors": 42, "structure_from_the_learned_potential": {"lattice_angstrom": [[4.014, 4.014, 0.0], [-8.028, 8.028, 0.0], [-0.779, 0.747, 39.034]], "species": ["Ir", "Ir", "Ir", "Ir", "Ir", "Ir", "V", "V", "Ir", "V", "Ir", "Ir", "Ir", "Ir", "Ir", "Ir", "Ir", "Ir", "Al", "Al", "Al", "Al", "Al", "Al", "As", "As", "As", "As", "Al", "Al", "Al", "Al", "As", "As", "As", "As", "Al", "Al", "Al", "Al", "As", "As", "As", "As", "Al", "Al", "Al", "Al", "As", "As", "As", "As", "Al", "Al", "Al", "Al", "As", "As", "As", "As", "Al", "Al", "Al", "Al", "As", "As", "As", "As", "Al", "Al", "Al", "Al", "As", "As", "As", "As", "Al", "Al", "Al", "Al", "As", "As", "As", "As", "Ir", "Al", "Al", "Al", "Al", "Al", "Ir", "Ir", "Ir", "Ir", "Ir", "Ir", "V", "Ir", "Ir", "Ir", "V", "V", "Ir", "Ir", "Ir", "Ir", "Ir", "Ir", "V", "V", "V", "Ir", "Ir", "Ir", "Ir", "Ir", "Ir", "Ir", "Ir", "Ir", "V", "V", "V", "Ir", "Ir", "Ir", "Ir", "Ir", "Ir", "Ir", "Ir", "Ir", "V", "V", "V", "Ir", "Ir", "Ir"], "cartesian_positions_angstrom": [[0.032, 6.039, -14.147], [0.706, 1.366, -14.114], [-4.64, 6.712, -14.112], [2.755, 3.372, -14.041], [-2.651, 8.751, -14.049], [-1.988, 4.024, -14.065], [-0.362, 8.317, -12.951], [-6.957, 7.072, -12.899], [0.396, 3.723, -12.899], [2.319, 5.656, -12.901], [-2.277, 6.406, -12.869], [-5.034, 9.005, -12.833], [0.077, 6.076, -11.471], [0.551, 1.359, -11.432], [-4.639, 6.592, -11.434], [-1.962, 4.043, -11.326], [2.728, 3.314, -11.246], [-2.71, 8.716, -11.233], [0.352, 3.731, -10.397], [-5.089, 9.034, -10.316], [-0.295, 8.334, -10.323], [-2.277, 6.276, -10.284], [-2.952, 10.983, -10.253], [-1.725, 1.767, -10.16], [-1.995, 3.915, -8.67], [-2.195, 8.074, -8.636], [2.177, 3.853, -8.621], [-6.024, 8.043, -8.302], [0.044, 4.024, -7.227], [-0.047, 8.022, -7.233], [4.009, 4.07, -6.988], [-4.024, 7.984, -6.981], [-0.021, 2.09, -5.676], [0.002, 6.024, -5.773], [-3.996, 5.941, -5.684], [-4.011, 10.039, -5.649], [-2.007, 10.034, -4.257], [2.007, 2.007, -4.257], [-2.007, 2.007, -4.257], [-2.007, 6.021, -4.257], [-6.021, 8.028, -2.838], [2.007, 4.014, -2.838], [-2.007, 4.014, -2.838], [-2.007, 8.028, -2.838], [0.0, 8.028, -1.419], [-4.014, 8.028, -1.419], [0.0, 0.0, -1.419], [0.0, 4.014, -1.419], [-4.014, 6.021, 0.0], [-4.014, 10.034, 0.0], [0.0, 2.007, 0.0], [0.0, 6.021, 0.0], [-2.007, 2.007, 1.419], [-2.007, 6.021, 1.419], [-2.007, 10.034, 1.419], [2.007, 2.007, 1.419], [-2.007, 4.014, 2.838], [-2.007, 8.028, 2.838], [-6.021, 8.028, 2.838], [2.007, 4.014, 2.838], [0.0, 0.0, 4.257], [0.0, 4.014, 4.257], [-4.014, 4.014, 4.257], [-4.014, 8.028, 4.257], [0.006, 2.006, 5.686], [0.042, 6.009, 5.696], [-4.019, 6.023, 5.68], [-4.058, 10.044, 5.694], [-1.988, 5.994, 7.052], [-6.049, 6.061, 7.055], [2.051, 5.959, 7.131], [1.972, 2.057, 7.141], [-1.994, 8.038, 8.416], [-1.904, 3.975, 8.494], [-6.112, 8.063, 8.528], [2.054, 4.008, 8.692], [-4.031, 8.021, 9.761], [-3.961, 4.013, 9.765], [0.009, 4.084, 10.067], [-3.951, 11.973, 10.17], [-4.06, 6.012, 11.082], [-0.355, 6.239, 11.402], [-0.382, 2.07, 11.514], [-4.066, 9.749, 11.519], [-7.747, 7.872, 12.752], [1.589, 6.407, 12.948], [-1.171, 9.107, 13.008], [-5.952, 9.671, 13.063], [-3.107, 7.004, 13.094], [-0.395, 4.41, 13.152], [-0.802, 6.797, 14.018], [-3.443, 9.409, 14.019], [-0.138, 2.133, 14.154], [-2.759, 4.635, 14.199], [1.958, 4.174, 14.207], [-5.517, 7.345, 14.223], [-3.815, 11.742, 15.475], [-5.75, 9.813, 15.598], [-3.123, 7.09, 15.597], [-0.379, 4.478, 15.651], [1.538, 6.366, 15.665], [-1.088, 9.124, 15.658], [-3.412, 9.482, 16.807], [-0.741, 6.827, 16.814], [-0.076, 2.096, 16.846], [-2.745, 4.779, 16.877], [-5.424, 7.475, 16.872], [1.946, 4.088, 16.889], [-0.455, 4.366, 18.23], [-3.164, 7.052, 18.21], [-5.835, 9.718, 18.23], [-2.403, 2.448, 18.221], [-5.088, 5.135, 18.218], [-7.75, 7.806, 18.223], [1.942, 4.117, 19.565], [-0.745, 6.792, 19.529], [-3.417, 9.468, 19.54], [-0.072, 2.109, 19.554], [-2.743, 4.79, 19.551], [-5.417, 7.466, 19.554], [1.517, 6.364, 20.89], [-1.159, 9.044, 20.88], [-3.818, 11.724, 20.866], [-0.392, 4.467, 20.893], [-3.067, 7.143, 20.89], [-5.746, 9.817, 20.897], [-0.063, 2.121, 22.243], [-2.743, 4.792, 22.244], [-5.41, 7.471, 22.242], [1.935, 4.108, 22.264], [-0.738, 6.795, 22.218], [-3.423, 9.469, 22.25], [-0.462, 4.387, 23.535], [-3.132, 7.068, 23.549], [-5.837, 9.72, 23.556], [-2.403, 2.454, 23.574], [-5.086, 5.131, 23.564], [-7.755, 7.804, 23.576]]}, "structure_relaxed_in_r2scan": {"lattice_angstrom": [[4.014, 4.014, 0.0], [-8.028, 8.028, 0.0], [-0.839, 0.788, 38.96]], "species": ["Ir", "Ir", "Ir", "Ir", "Ir", "Ir", "V", "V", "Ir", "V", "Ir", "Ir", "Ir", "Ir", "Ir", "Ir", "Ir", "Ir", "Al", "Al", "Al", "Al", "Al", "Al", "As", "As", "As", "As", "Al", "Al", "Al", "Al", "As", "As", "As", "As", "Al", "Al", "Al", "Al", "As", "As", "As", "As", "Al", "Al", "Al", "Al", "As", "As", "As", "As", "Al", "Al", "Al", "Al", "As", "As", "As", "As", "Al", "Al", "Al", "Al", "As", "As", "As", "As", "Al", "Al", "Al", "Al", "As", "As", "As", "As", "Al", "Al", "Al", "Al", "As", "As", "As", "As", "Ir", "Al", "Al", "Al", "Al", "Al", "Ir", "Ir", "Ir", "Ir", "Ir", "Ir", "V", "Ir", "Ir", "Ir", "V", "V", "Ir", "Ir", "Ir", "Ir", "Ir", "Ir", "V", "V", "V", "Ir", "Ir", "Ir", "Ir", "Ir", "Ir", "Ir", "Ir", "Ir", "V", "V", "V", "Ir", "Ir", "Ir", "Ir", "Ir", "Ir", "Ir", "Ir", "Ir", "V", "V", "V", "Ir", "Ir", "Ir"], "cartesian_positions_angstrom": [[0.088, 6.024, -14.125], [0.711, 1.293, -14.086], [-4.636, 6.651, -14.102], [2.792, 3.358, -14.008], [-2.607, 8.718, -14.015], [-1.99, 3.956, -14.027], [-0.326, 8.3, -12.922], [-6.903, 7.056, -12.862], [0.431, 3.69, -12.895], [2.347, 5.622, -12.852], [-2.248, 6.362, -12.864], [-5.037, 8.948, -12.845], [0.084, 6.051, -11.442], [0.549, 1.37, -11.393], [-4.57, 6.56, -11.429], [-1.93, 4.01, -11.332], [2.804, 3.242, -11.252], [-2.708, 8.69, -11.241], [0.408, 3.724, -10.404], [-5.076, 8.957, -10.326], [-0.285, 8.319, -10.319], [-2.238, 6.235, -10.231], [-2.864, 10.937, -10.223], [-1.72, 1.776, -10.098], [-1.974, 3.942, -8.628], [-2.171, 8.03, -8.593], [2.179, 3.881, -8.579], [-6.049, 8.068, -8.264], [0.058, 4.038, -7.212], [-0.025, 8.011, -7.229], [4.003, 4.072, -6.965], [-4.028, 7.984, -6.99], [-0.022, 2.1, -5.659], [0.003, 6.028, -5.742], [-3.998, 5.939, -5.678], [-4.012, 10.034, -5.64], [-2.007, 10.034, -4.257], [2.007, 2.007, -4.257], [-2.007, 2.007, -4.257], [-2.007, 6.021, -4.257], [-6.021, 8.028, -2.838], [2.007, 4.014, -2.838], [-2.007, 4.014, -2.838], [-2.007, 8.028, -2.838], [0.0, 8.028, -1.419], [-4.014, 8.028, -1.419], [0.0, 0.0, -1.419], [0.0, 4.014, -1.419], [-4.014, 6.021, 0.0], [-4.014, 10.034, 0.0], [0.0, 2.007, 0.0], [0.0, 6.021, 0.0], [-2.007, 2.007, 1.419], [-2.007, 6.021, 1.419], [-2.007, 10.034, 1.419], [2.007, 2.007, 1.419], [-2.007, 4.014, 2.838], [-2.007, 8.028, 2.838], [-6.021, 8.028, 2.838], [2.007, 4.014, 2.838], [0.0, 0.0, 4.257], [0.0, 4.014, 4.257], [-4.014, 4.014, 4.257], [-4.014, 8.028, 4.257], [0.012, 2.005, 5.673], [0.043, 6.009, 5.688], [-4.007, 6.02, 5.67], [-4.038, 10.044, 5.682], [-1.983, 5.994, 7.068], [-6.031, 6.046, 7.065], [2.059, 5.96, 7.132], [1.986, 2.055, 7.128], [-1.977, 8.033, 8.433], [-1.868, 3.971, 8.49], [-6.082, 8.065, 8.501], [2.078, 3.997, 8.676], [-4.024, 8.017, 9.777], [-3.923, 3.98, 9.77], [0.043, 4.052, 10.085], [-3.912, 11.976, 10.132], [-4.069, 5.982, 11.042], [-0.47, 6.2, 11.341], [-0.51, 2.037, 11.471], [-4.058, 9.781, 11.508], [-7.752, 7.916, 12.685], [1.5, 6.423, 12.892], [-1.201, 9.145, 12.983], [-5.952, 9.699, 13.066], [-3.182, 7.019, 13.083], [-0.422, 4.381, 13.117], [-0.869, 6.826, 14.001], [-3.472, 9.466, 14.036], [-0.165, 2.086, 14.171], [-2.76, 4.632, 14.149], [1.913, 4.192, 14.172], [-5.522, 7.375, 14.209], [-3.824, 11.769, 15.423], [-5.797, 9.811, 15.609], [-3.177, 7.094, 15.582], [-0.418, 4.458, 15.622], [1.517, 6.4, 15.62], [-1.086, 9.162, 15.625], [-3.446, 9.5, 16.791], [-0.763, 6.835, 16.759], [-0.148, 2.072, 16.817], [-2.793, 4.776, 16.837], [-5.474, 7.447, 16.85], [1.929, 4.132, 16.843], [-0.449, 4.395, 18.185], [-3.162, 7.108, 18.17], [-5.851, 9.757, 18.206], [-2.456, 2.456, 18.192], [-5.135, 5.108, 18.192], [-7.789, 7.802, 18.201], [1.901, 4.12, 19.52], [-0.792, 6.776, 19.495], [-3.453, 9.474, 19.51], [-0.124, 2.104, 19.519], [-2.788, 4.793, 19.509], [-5.46, 7.448, 19.519], [1.51, 6.408, 20.852], [-1.172, 9.075, 20.839], [-3.813, 11.775, 20.829], [-0.433, 4.455, 20.846], [-3.111, 7.142, 20.841], [-5.791, 9.809, 20.854], [-0.104, 2.11, 22.2], [-2.778, 4.791, 22.195], [-5.461, 7.471, 22.193], [1.886, 4.108, 22.213], [-0.772, 6.791, 22.172], [-3.464, 9.459, 22.199], [-0.477, 4.427, 23.493], [-3.137, 7.096, 23.514], [-5.85, 9.748, 23.515], [-2.435, 2.456, 23.51], [-5.122, 5.133, 23.506], [-7.811, 7.784, 23.513]]}}, {"contact_face": "(100)", "contact_strains_percent": [5.4, 5.4], "area_angstrom2": 64.4, "formula": "Al35As28Ir45V12", "electron_barrier_eV": 0.65, "hole_barrier_eV": 1.35, "interface_energy_J_per_m2": 0.46, "rough_electron_barriers_at_the_semiconductors_upper_and_lower_faces_from_the_field_in_its_middle_eV": [0.48, 0.82], "depth_of_the_deepest_atom_whose_bonding_differs_from_the_bulks_angstrom": 4.3, "k_mesh": [4, 4, 1], "largest_force_eV_per_angstrom": 0.079, "relaxation_settled": true, "thickest_mixed_layer_angstrom": 0.5, "contact_atoms": 57, "contact_atoms_over_3.6_angstrom_from_the_semiconductors": 29, "structure_from_the_learned_potential": {"lattice_angstrom": [[8.028, 0.0, 0.0], [0.0, 8.028, 0.0], [-2.008, -2.033, 34.1]], "species": ["Ir", "Ir", "Ir", "Ir", "V", "V", "V", "V", "Ir", "Ir", "Ir", "Ir", "Ir", "Ir", "Ir", "Ir", "Al", "Al", "Al", "Al", "Al", "Ir", "As", "As", "As", "As", "Al", "Al", "Al", "Al", "As", "As", "As", "As", "Al", "Al", "Al", "Al", "As", "As", "As", "As", "Al", "Al", "Al", "Al", "As", "As", "As", "As", "Al", "Al", "Al", "Al", "As", "As", "As", "As", "Al", "Al", "Al", "Al", "As", "As", "As", "As", "Al", "Al", "Al", "Al", "As", "As", "As", "As", "Al", "Al", "Al", "Al", "Al", "Al", "Ir", "Ir", "Ir", "Ir", "Ir", "Ir", "Ir", "Ir", "V", "V", "V", "V", "Ir", "Ir", "Ir", "Ir", "Ir", "Ir", "Ir", "Ir", "Ir", "Ir", "Ir", "Ir", "V", "V", "V", "V", "Ir", "Ir", "Ir", "Ir", "Ir", "Ir", "Ir", "Ir", "Ir", "Ir", "Ir", "Ir"], "cartesian_positions_angstrom": [[2.215, 5.924, -13.417], [1.874, 2.158, -13.405], [6.155, 2.163, -13.405], [5.81, 5.923, -13.417], [0.002, 8.375, -13.46], [4.013, 7.775, -13.376], [4.016, 4.113, -13.287], [8.032, 3.89, -13.282], [6.084, 8.049, -11.814], [2.026, 4.049, -11.503], [-0.0, 2.005, -11.556], [0.001, 6.108, -11.979], [4.015, 6.036, -11.494], [1.944, 8.048, -11.807], [4.013, 1.952, -11.776], [6.006, 4.05, -11.502], [4.015, 8.037, -10.15], [1.784, 6.159, -10.058], [6.243, 6.162, -10.06], [2.032, 1.945, -10.065], [5.99, 1.945, -10.065], [0.001, 7.936, -9.697], [6.046, 4.063, -8.711], [1.982, 4.062, -8.711], [2.183, 8.153, -8.331], [5.84, 8.149, -8.329], [4.015, 4.029, -7.319], [8.028, 3.991, -7.223], [-0.004, -0.019, -7.11], [4.011, -0.024, -6.716], [4.013, 5.88, -5.645], [4.012, 2.134, -5.665], [8.027, 5.985, -5.728], [8.028, 2.015, -5.72], [6.021, 2.007, -4.257], [6.021, 6.021, -4.257], [2.007, 2.007, -4.257], [2.007, 6.021, -4.257], [6.021, 4.014, -2.838], [6.021, 0.0, -2.838], [2.007, 4.014, -2.838], [2.007, 0.0, -2.838], [0.0, 0.0, -1.419], [0.0, 4.014, -1.419], [4.014, 0.0, -1.419], [4.014, 4.014, -1.419], [0.0, 2.007, 0.0], [0.0, 6.021, 0.0], [4.014, 2.007, 0.0], [4.014, 6.021, 0.0], [2.007, 6.021, 1.419], [2.007, 2.007, 1.419], [6.021, 6.021, 1.419], [6.021, 2.007, 1.419], [2.007, 0.0, 2.838], [2.007, 4.014, 2.838], [6.021, 0.0, 2.838], [6.021, 4.014, 2.838], [4.014, 4.014, 4.257], [4.014, 0.0, 4.257], [8.028, 4.014, 4.257], [8.028, 0.0, 4.257], [4.007, 6.02, 5.683], [4.02, 2.007, 5.705], [8.022, 6.02, 5.683], [8.033, 2.006, 5.706], [6.013, 6.051, 7.078], [1.998, 5.994, 7.077], [6.027, 1.919, 7.116], [2.014, 2.096, 7.116], [6.029, 4.014, 8.415], [2.015, 8.026, 8.415], [6.032, 7.929, 8.699], [2.017, 4.114, 8.697], [3.814, 7.813, 10.203], [0.205, 7.808, 10.198], [4.218, 4.24, 10.199], [7.829, 4.236, 10.204], [6.019, 2.178, 10.235], [2.004, 1.844, 10.233], [8.026, 2.011, 11.612], [4.01, 2.013, 11.61], [2.008, 4.044, 11.471], [6.021, 8.005, 11.465], [4.013, 6.025, 11.885], [8.027, 6.026, 11.885], [2.005, 0.005, 12.114], [6.019, 4.018, 12.114], [2.007, 5.755, 13.479], [6.02, 6.293, 13.476], [6.02, 1.819, 13.487], [2.006, 2.204, 13.49], [0.219, 3.925, 13.508], [3.79, 3.926, 13.508], [7.804, 0.097, 13.505], [4.232, 0.097, 13.504], [4.014, 6.025, 15.242], [4.016, 2.013, 15.382], [8.022, 6.025, 15.244], [8.025, 2.013, 15.381], [2.006, -0.001, 15.081], [2.005, 3.997, 15.563], [6.019, 0.028, 15.547], [6.019, 4.026, 15.085], [2.007, 6.204, 17.095], [2.006, 1.727, 17.102], [6.018, 5.849, 17.109], [6.02, 2.294, 17.112], [3.825, -0.069, 17.092], [4.214, 4.093, 17.106], [8.212, -0.07, 17.093], [7.82, 4.091, 17.105], [4.0, 6.03, 18.969], [4.006, 2.01, 18.818], [8.039, 6.029, 18.966], [8.031, 2.011, 18.819], [2.006, -0.011, 19.077], [2.005, 4.012, 18.642], [6.02, 0.032, 18.665], [6.019, 4.048, 19.124]]}, "structure_relaxed_in_r2scan": {"lattice_angstrom": [[8.028, 0.0, 0.0], [0.0, 8.028, 0.0], [-2.011, -2.0, 34.223]], "species": ["Ir", "Ir", "Ir", "Ir", "V", "V", "V", "V", "Ir", "Ir", "Ir", "Ir", "Ir", "Ir", "Ir", "Ir", "Al", "Al", "Al", "Al", "Al", "Ir", "As", "As", "As", "As", "Al", "Al", "Al", "Al", "As", "As", "As", "As", "Al", "Al", "Al", "Al", "As", "As", "As", "As", "Al", "Al", "Al", "Al", "As", "As", "As", "As", "Al", "Al", "Al", "Al", "As", "As", "As", "As", "Al", "Al", "Al", "Al", "As", "As", "As", "As", "Al", "Al", "Al", "Al", "As", "As", "As", "As", "Al", "Al", "Al", "Al", "Al", "Al", "Ir", "Ir", "Ir", "Ir", "Ir", "Ir", "Ir", "Ir", "V", "V", "V", "V", "Ir", "Ir", "Ir", "Ir", "Ir", "Ir", "Ir", "Ir", "Ir", "Ir", "Ir", "Ir", "V", "V", "V", "V", "Ir", "Ir", "Ir", "Ir", "Ir", "Ir", "Ir", "Ir", "Ir", "Ir", "Ir", "Ir"], "cartesian_positions_angstrom": [[2.147, 5.937, -13.468], [1.913, 2.083, -13.467], [6.115, 2.084, -13.467], [5.88, 5.937, -13.468], [0.0, 8.234, -13.456], [4.013, 7.863, -13.38], [4.014, 4.095, -13.289], [8.028, 3.938, -13.27], [6.071, 8.022, -11.807], [2.018, 4.02, -11.568], [0.0, 1.988, -11.672], [-0.0, 6.054, -11.875], [4.014, 6.035, -11.596], [1.956, 8.021, -11.806], [4.014, 1.949, -11.748], [6.01, 4.02, -11.567], [4.014, 8.024, -10.15], [1.838, 6.132, -10.06], [6.189, 6.132, -10.061], [1.996, 1.923, -10.07], [6.031, 1.922, -10.07], [-0.0, 7.989, -9.669], [6.039, 4.035, -8.699], [1.988, 4.035, -8.699], [2.188, 8.088, -8.336], [5.84, 8.088, -8.336], [4.014, 4.028, -7.316], [8.028, 4.001, -7.237], [-0.0, -0.0, -7.1], [4.014, -0.009, -6.732], [4.014, 5.887, -5.641], [4.014, 2.14, -5.651], [8.028, 5.989, -5.719], [8.028, 2.03, -5.711], [6.021, 2.007, -4.257], [6.021, 6.021, -4.257], [2.007, 2.007, -4.257], [2.007, 6.021, -4.257], [6.021, 4.014, -2.838], [6.021, 0.0, -2.838], [2.007, 4.014, -2.838], [2.007, 0.0, -2.838], [0.0, 0.0, -1.419], [0.0, 4.014, -1.419], [4.014, 0.0, -1.419], [4.014, 4.014, -1.419], [0.0, 2.007, 0.0], [0.0, 6.021, 0.0], [4.014, 2.007, 0.0], [4.014, 6.021, 0.0], [2.007, 6.021, 1.419], [2.007, 2.007, 1.419], [6.021, 6.021, 1.419], [6.021, 2.007, 1.419], [2.007, 0.0, 2.838], [2.007, 4.014, 2.838], [6.021, 0.0, 2.838], [6.021, 4.014, 2.838], [4.014, 4.014, 4.257], [4.014, 0.0, 4.257], [8.028, 4.014, 4.257], [8.028, 0.0, 4.257], [4.012, 6.021, 5.683], [4.013, 2.007, 5.688], [8.026, 6.021, 5.683], [8.026, 2.007, 5.688], [6.019, 6.043, 7.093], [2.005, 6.0, 7.092], [6.019, 1.93, 7.108], [2.005, 2.084, 7.106], [6.018, 3.994, 8.424], [2.004, 8.049, 8.424], [6.018, 7.95, 8.678], [2.004, 4.092, 8.673], [3.826, 7.82, 10.202], [0.182, 7.819, 10.202], [4.191, 4.226, 10.199], [7.843, 4.226, 10.199], [6.017, 2.178, 10.299], [2.003, 1.842, 10.299], [8.023, 2.01, 11.678], [4.011, 2.01, 11.678], [2.003, 4.049, 11.582], [6.017, 7.997, 11.576], [4.009, 6.022, 11.887], [8.025, 6.022, 11.887], [2.003, 0.001, 12.094], [6.017, 4.02, 12.092], [2.003, 5.801, 13.49], [6.017, 6.242, 13.492], [6.017, 1.825, 13.513], [2.003, 2.189, 13.519], [0.192, 3.961, 13.549], [3.814, 3.961, 13.549], [7.824, 0.054, 13.55], [4.21, 0.054, 13.55], [3.997, 6.025, 15.325], [4.002, 2.011, 15.374], [8.037, 6.025, 15.326], [8.031, 2.011, 15.374], [2.003, 0.003, 15.198], [2.003, 4.014, 15.514], [6.017, 0.025, 15.516], [6.017, 4.018, 15.191], [2.003, 6.187, 17.164], [2.003, 1.807, 17.165], [6.016, 5.864, 17.165], [6.017, 2.216, 17.17], [3.853, -0.021, 17.146], [4.17, 4.043, 17.143], [8.181, -0.02, 17.146], [7.863, 4.042, 17.143], [4.03, 6.02, 18.971], [4.014, 2.012, 18.895], [8.004, 6.02, 18.97], [8.019, 2.012, 18.895], [2.003, 0.017, 19.049], [2.003, 4.017, 18.795], [6.017, -0.024, 18.796], [6.017, 4.037, 19.039]]}}], "notes_on_the_results": {"notes": ["the search could add or remove atoms at the chemical potentials given, as if from a reservoir, and the interface energy includes what that gained; had the two crystals been their only source, with pure elements left over, the same cells would give 1.70 J/m², or less if those elements reacted in turn"]}, "run_times": ["structure search with the learned potential PET-MAD, 7 runs (120 to 191 atoms): 731 to 1,194 s each on 16 vCPUs (AMD EPYC).", "r²SCAN relaxation in our DFT code, 2 runs (120 to 138 atoms): 322 to 490 s each on 16 vCPUs (Intel Xeon).", "r²SCAN single point in our DFT code (138 atoms): 896 s on 16 vCPUs (Intel Xeon).", "r²SCAN single point in our DFT code (120 atoms): 264 s on 16 vCPUs (AMD EPYC)."]}